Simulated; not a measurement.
{"formula": "C6H9ClN2", "space_group": "P-1", "property": "orbital make-up of the electronic states", "method": {"name": "r²SCAN+rVV10, with Löwdin's projections of the states", "program": "our DFT code", "known_error": "In our tests on 61 crystals, our DFT code and VASP agreed within 0.05 eV on a centre and 1 point on a share nine times in ten, but another choice of orbitals often changes a share by 10 to 60% of itself, and typically moves a centre by 0.1 eV, or by 0.3 for an early metal's d and 0.7 for a metal's p."}, "notes": ["Our DFT code projects the states on free atoms' orbitals, made orthogonal by Löwdin's method, and our own script averages over energy, so counts and shares are approximate.", "A shell's centre is the mean energy of the middle 80% of its filled states, over all its element's atoms, and its marks are the means around their 10% and 90% points. Its count includes its share of the bonds, so a formally empty shell has one too.", "What a shell has below the lowest energy that is counted, as in the 2s bands of N, O and F, is left out, so its count can be short.", "Energies are from the valence-band top, and states are counted down to −12 eV. A shell may have gaps between its marks, so its centre is a mean and needn't be a level. Weight in a distant band can pull a mark far out, and the centre too.", "The shares of the highest filled and the lowest empty state are means over any states that are degenerate with them. Those within 0.3 eV can differ, since a flatter band nearby can outweigh that state.", "The rest of the states lies in shells that aren't named, such as most elements' outer s, or in no orbital, as between the atoms.", "The remaining notes are on the crystal's structure and ground state.", "In a crystal of molecules, the gap in r²SCAN+rVV10 was typically 35 to 45% narrower than by G₀W₀ in our tests."], "values": {"filled_shells": {"C 2p": {"electrons_per_atom": 2.9, "centre_eV": -4.85, "lower_mark_eV": -8.3, "upper_mark_eV": -1.0}, "H 1s": {"electrons_per_atom": 0.7, "centre_eV": -5.36, "lower_mark_eV": -9.9, "upper_mark_eV": -2.9}, "N 2p": {"electrons_per_atom": 3.2, "centre_eV": -4.27, "lower_mark_eV": -9.5, "upper_mark_eV": -0.5}, "Cl 3p": {"electrons_per_atom": 5.1, "centre_eV": -2.66, "lower_mark_eV": -5.5, "upper_mark_eV": -1.5}}, "shares_within_0.3_eV_of_the_valence_band_top_percent": {"C 2p": 48, "N 2p": 40, "H 1s": 7, "Cl 3p": 3, "the rest": 1}, "shares_within_0.3_eV_of_the_conduction_band_bottom_percent": {"C 2p": 41, "N 2p": 25, "Cl 3p": 18, "H 1s": 4, "the rest": 12}, "shares_of_the_highest_filled_state_percent": {"C 2p": 47, "N 2p": 42, "H 1s": 7, "Cl 3p": 4, "the rest": 1}, "shares_of_the_lowest_empty_state_percent": {"C 2p": 42, "N 2p": 22, "Cl 3p": 19, "H 1s": 3, "the rest": 14}}, "structure": {"cell": {"a": 6.38, "b": 7.262, "c": 7.541, "alpha": 86.95, "beta": 76.76, "gamma": 82.26}, "sites": [["C", "2i", 0.055, 0.2189, 0.4233], ["C", "2i", 0.1659, 0.3757, 0.3279], ["C", "2i", 0.1426, 0.7742, 0.0449], ["C", "2i", 0.3755, 0.4188, 0.3226], ["C", "2i", 0.3973, 0.5764, 0.2108], ["C", "2i", 0.4192, 0.315, 0.8452], ["H", "2i", 0.1272, 0.1656, 0.5364], ["H", "2i", 0.019, 0.8718, 0.1291], ["H", "2i", 0.076, 0.7227, 0.9388], ["H", "2i", 0.0713, 0.1035, 0.3318], ["H", "2i", 0.1177, 0.7367, 0.525], ["H", "2i", 0.2727, 0.3884, 0.8108], ["H", "2i", 0.2824, 0.8445, 0.9829], ["H", "2i", 0.3875, 0.2747, 0.9891], ["H", "2i", 0.4953, 0.3464, 0.3905], ["N", "2i", 0.0652, 0.4987, 0.2268], ["N", "2i", 0.2079, 0.6182, 0.1559], ["Cl", "2i", 0.4726, 0.0941, 0.7246]], "relaxed_in": "r²SCAN+rVV10", "starting_structure": "a measured one from the Crystallography Open Database"}, "ground_state": {"method": "r²SCAN+rVV10", "program": "our DFT code", "energy_above_hull_meV_per_atom": 248, "magnetic_order": "none"}, "notes_on_the_results": {"notes": ["The remaining notes are on the crystal's structure and ground state.", "Its volume ends 9% smaller than in the measured structure from which it began. The calculation leaves out thermal and zero-point expansion.", "Another structure of this formula, a measured one (COD 7101075) in space group P2_12_12_1, made of separate Cl and C₆H₉N₂ groups, lies 115 meV per atom below the crystal."]}, "run_times": {"this_property": ["Our DFT code, r²SCAN+rVV10 single point with density of states (36 atoms, 4×4×4 k-mesh, 576-point k-mesh for the density of states): 47 s on 16 vCPUs (AMD EPYC)."]}}